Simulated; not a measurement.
{"formula": "BaAgTeF", "space_group": "P4/nmm", "property": "surface energy and band edges", "of": {"face": "(1 0 2)", "termination": "AgF, with Te at 0.41 Å beneath it as cut"}, "method": {"name": "r²SCAN+rVV10 on a slab, with HSE06 for the band edges that are marked so", "program": "dft", "known_error": "In our tests on ten faces, ionisation energies were on average 0.4 eV off in HSE06 and 0.8 in r²SCAN, and up to 1.1 and 1.7 too low (MgO), and seven faces' affinities 0.3 and 0.4 eV off on average, and up to 0.9 and 1.2; the surface energy is untested."}, "notes": ["The band edges are the crystal's own, and leave out the face's states in the gap.", "The cut breaks 6.7 Ba–Te (3.58 Å), 3.4 Ag–Te (2.88 Å) and 3.4 Ba–F (2.66 Å) bonds per nm², besides 3.4 Ag–Ag (3.20 Å) contacts, for the two new faces together.", "The slab is bare and stoichiometric. A learned potential (PET-OMat) chose its cut and starting positions, from which r²SCAN+rVV10 relaxed it, with its middle held. A reconstruction may have been missed.", "The remaining notes are on the crystal's structure and ground state.", "r²SCAN+rVV10 puts Cu's and Ag's filled d levels too high, so such a compound's gap is typically 0.6 to 1.1 eV too narrow, and can close.", "With spin–orbit coupling a gap in r²SCAN+rVV10 is usually too narrow, so it needn't be nearer the real one than the gap without."], "structure": {"origin_choice": 2, "cell": {"a": 4.529, "c": 9.544}, "sites": [["Ag", "2a", 0.75, 0.25, 0], ["Ba", "2c", 0.25, 0.25, 0.3538], ["Te", "2c", 0.25, 0.25, 0.8129], ["F", "2b", 0.75, 0.25, 0.5]], "relaxed_in": "r²SCAN+rVV10", "starting_structure": "a calculated one from the Materials Project", "slab": {"atoms": 48, "thickness_A": 19.7, "surface_cell": {"a": 4.53, "b": 13.16, "gamma": 90.0}}}, "values": {"surface_energy_J_per_m2": 0.51, "ionisation_energy_eV": 4.17, "electron_affinity_eV": 2.07, "ionisation_energy_hse06_eV": 4.41, "electron_affinity_hse06_eV": 1.89, "gap_at_face_eV": 1.77, "filled_surface_states_above_valence_top_eV": 0.32, "tensile_surface_stress_averaged_over_directions_N_per_m": 0.4, "outer_atoms_move_out_from_slab_middle_A": {"Ag": -0.6, "F": -0.11}}, "ground_state": {"method": "r²SCAN+rVV10", "program": "dft", "energy_above_hull_meV_per_atom": 0, "magnetic_order": "none"}, "notes_on_the_results": {"notes": ["The values leave out spin–orbit coupling, which takes the crystal's gap from 2.09 to 1.89 eV, and can move both band edges."]}, "run_times": {"this_property": ["The learned potential PET-OMat, first guess at the structure, which DFT may not use (8 atoms): 11 s on 4 vCPUs (AMD EPYC).", "The learned potential PET-OMat, screening and relaxations of candidate slabs, 3 runs (at most 128 atoms): from 30 s (1 face) to 4.0 min (12 faces) on 16 vCPUs (AMD EPYC), summing to 5.1 min.", "r²SCAN+rVV10 relaxation in a fixed cell, 2 runs (8 k-points, cell with vacuum, 6 steps): 69 s (24 atoms) and 2.9 min (32 atoms) on 4 vCPUs (Intel Xeon).", "r²SCAN+rVV10 relaxation in a fixed cell, 6 runs (8 k-points, cell with vacuum): from 32 s (48 atoms, 5 steps) to 76 s (40 atoms, 6 steps) on 16 vCPUs, summing to 4.2 min.", "r²SCAN+rVV10 single point, 9 runs: from 5 s (8 atoms, 80 k-points) to 2.8 min (32 atoms, 10 k-points, cell with vacuum) on 4 vCPUs, summing to 6.7 min.", "r²SCAN+rVV10 single point, 6 runs (cell with vacuum): from 14 s (24 atoms, 10 k-points) to 34 s (40 atoms, 10 k-points) on 16 vCPUs (Intel Xeon), summing to 2.6 min.", "r²SCAN+rVV10 single point with band energies (48 atoms, 10 k-points, bands at 18 k-points, cell with vacuum): 5 s on one H100 GPU.", "r²SCAN+rVV10 single point with band energies (8 atoms, 75 k-points, bands at 1 k-point): 5 s on 4 vCPUs (AMD EPYC 9R45).", "r²SCAN+rVV10 single point with band energies, 3 runs (40 atoms, bands at 18 k-points, cell with vacuum): from 45 s to 66 s (both of those: 10 k-points) on 16 vCPUs (Intel Xeon), summing to 2.7 min.", "HSE06 single point with band energies (8 atoms, 75 k-points, bands at 2 k-points): 25 s on 16 vCPUs (Intel Xeon).", "HSE06 single point, 4 runs (cell with vacuum): from 44 s to 99 s (both of those: 24 atoms, 6 k-points) on 16 vCPUs (Intel Xeon), summing to 4.8 min.", "Together these used 6.0 vCPU-hours and 5 s of an H100.", "These runs were for 4 cuts of its faces together."]}}